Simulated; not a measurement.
{"formula": "TaNb3C4", "space_group": "Cmmm", "property": "Bader charges", "method": {"name": "r²SCAN, with Bader's analysis of the density", "program": "our DFT code", "known_error": "In our tests on over 100 crystals, our DFT code's and VASP's mean charges of an element differed by 0.01 e in the median, and by about 0.3 e at most, in perchlorates, where our DFT code's match a calculation with all the electrons."}, "notes": ["A Bader charge is not an oxidation state: in a salt it's usually smaller, and in an alloy it also counts how the atoms share the space.", "Our own script averages the atoms' charges, and gives any maximum of the density on a bond between two like atoms of a non-metal or metalloid to those atoms.", "Electrons between the atoms, as in an electride, count as an atom's unless the density has a maximum there.", "The values leave out spin–orbit coupling."], "values": {"mean_charges_e": {"Ta": 2.03, "Nb": 1.84, "C": -1.89}, "mean_basin_volumes_Å3": {"Ta": 10.7, "Nb": 10.8, "C": 11.6}}, "structure": {"cell": {"a": 6.331, "b": 8.954, "c": 3.167}, "sites": [["Ta", "2a", 0, 0, 0], ["Nb", "2b", 0.5, 0, 0], ["Nb", "4f", 0.25, 0.25, 0.5], ["C", "4h", 0.2469, 0, 0.5], ["C", "4i", 0, 0.2484, 0]], "relaxed_in": "r²SCAN", "starting_structure": "a calculated one from the Alexandria database"}, "ground_state": {"method": "r²SCAN", "program": "our DFT code", "energy_above_hull_meV_per_atom": 12, "magnetic_order": "none"}, "run_times": {"this_property": ["Our DFT code, r²SCAN single point with Bader charges (8 atoms, 960 k-points): 22 s on 4 vCPUs (AMD EPYC)."]}}